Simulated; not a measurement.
{"formula": "Sb", "space_group": "R-3m", "property": "relaxed structure and ground state", "method": {"name": "r²SCAN0", "program": "dft", "in_general": "The crystal is relaxed with density functional theory in a plane-wave PAW code, using r²SCAN0, a hybrid of r²SCAN with a quarter of exact exchange, with spin. DFT starts from a learned potential's guess (PET-MAD or PET-OMat) where that lies near the starting structure, and from the starting structure too where the guess goes far. A few collinear magnetic orders are tried wherever a moment survives, and the relaxation keeps the starting symmetry unless such an order lowers it. All this is at 0 K, for perfectly ordered crystals, without zero-point energy, spin–orbit coupling, a Hubbard U or long-range dispersion forces. Here r²SCAN relaxes each crystal first and searches its magnetic orders. r²SCAN0 then relaxes it again on a coarser k-mesh, and its energy is corrected to the usual mesh by the change that r²SCAN shows between the two. In HSE06, where we tested it, that leaves an error of about 2 meV per atom in an insulator, and up to 20 in a metal. Where both functionals give a crystal no moments and a gap of over 0.15 eV, and r²SCAN shows that the coarser mesh displaces its structure, that is corrected in the same way."}, "structure": {"cell": {"a": 4.29, "c": 11.874}, "sites": [["Sb", "6c", 0, 0, 0.2291]], "relaxed_in": "r²SCAN0", "starting_structure": "a measured one from the Crystallography Open Database", "before_relaxation": {"space_group": "R-3m", "cell": {"a": 4.308, "c": 11.274}, "sites": [["Sb", "6c", 0, 0, 0.2335]]}}, "values": {"volume_Å3_per_atom": 31.54, "density_g_per_cm3": 6.41, "formation_energy_eV_per_atom": -0.002, "magnetic_order": "none"}, "measured": ["Measured at 299 K: a = 4.308 Å and c = 11.274 Å (Schiferl and Barrett, Journal of Applied Crystallography, 1969; COD 9009655). The relaxed volume is 4.4% larger. In the measured cell, the relaxed fractional coordinates put every atom within 0.05 Å of its measured place."], "notes_on_the_results": {"notes": ["Relaxed Sb: space group R-3m, 2 atoms in the primitive cell, 31.54 Å³ per atom, 6.41 g/cm³", "Neighbours: Sb has 3 Sb at 2.89 Å [trigonal pyramid].", "The strongest bonds, judged by their lengths, form layers, and the shortest contact between those is Sb–Sb at 3.50 Å.", "Formation energy: −0.002 eV per atom, from rhombohedral Sb (space group R-3m).", "Magnetism: no moments.", "r²SCAN had relaxed the crystal to 31.58 Å³ per atom.", "Band gap (r²SCAN0): not settled. The run ends with no gap, but an unscreened hybrid keeps a slight overlap of bands that its start had, so a gap of a few tenths of an eV isn't ruled out."]}, "run_times": {"this_calculation": ["r²SCAN single point, 3 runs (2 atoms): from 3 s (9×9×9 k-mesh) to 8 s (3,584 k-points) on 4 vCPUs, summing to 15 s.", "r²SCAN relaxation, 3 runs (2 atoms): from 9 s (320 k-points, 8 steps) to 42 s (15×15×15 k-mesh, 5 steps) on 4 vCPUs (Intel Xeon), summing to 82 s.", "r²SCAN0 relaxation (2 atoms, 9×9×9 k-mesh, 7 steps): 3.7 min on 16 vCPUs (AMD EPYC).", "r²SCAN single point with band energies, 4 runs (2 atoms, 9×9×9 k-mesh): from 3 s (bands at 27 k-points) to 20 s (bands at 1,155 k-points) on 4 vCPUs, summing to 33 s.", "r²SCAN0 single point (2 atoms, 245 k-points): 12 s on 16 vCPUs (Intel Xeon).", "r²SCAN0 single point with band energies (2 atoms, 245 k-points, bands at 8 k-points): 25 s on 16 vCPUs (AMD EPYC).", "Together these used 78 vCPU-minutes."]}}